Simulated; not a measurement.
{"formula": "Ca3Pt2Au", "space_group": "Cmmm", "property": "Bader charges", "method": {"name": "r²SCAN, with Bader's analysis of the density", "program": "our DFT code", "known_error": "In our tests on over 100 crystals, our DFT code's and VASP's mean charges of an element differed by 0.01 e in the median, and by about 0.3 e at most, in perchlorates, where our DFT code's match a calculation with all the electrons."}, "notes": ["A Bader charge is not an oxidation state: in a salt it's usually smaller, and in an alloy it also counts how the atoms share the space.", "Our own script averages the atoms' charges, and gives any maximum of the density on a bond between two like atoms of a non-metal or metalloid to those atoms.", "Electrons between the atoms, as in an electride, count as an atom's unless the density has a maximum there.", "The values leave out spin–orbit coupling."], "structure": {"cell": {"a": 4.969, "b": 14.851, "c": 3.533}, "sites": [["Ca", "2a", 0, 0, 0], ["Ca", "4i", 0, 0.3272, 0], ["Pt", "4j", 0, 0.1635, 0.5], ["Au", "2c", 0.5, 0, 0.5]], "relaxed_in": "r²SCAN", "starting_structure": "a calculated one from the Alexandria database"}, "values": {"mean_charges_e": {"Ca": 1.38, "Pt": -1.49, "Au": -1.16}, "mean_basin_volumes_Å3": {"Ca": 12.9, "Pt": 30.8, "Au": 30.0}}, "ground_state": {"method": "r²SCAN", "program": "our DFT code", "energy_above_hull_meV_per_atom": 33, "magnetic_order": "none"}, "run_times": {"this_property": ["Our DFT code, r²SCAN single point with Bader charges (6 atoms, 672 k-points): 22 s on 4 vCPUs (AMD EPYC)."]}}